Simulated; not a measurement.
{"formula": "Si7C", "space_group": "P-43m", "property": "lattice thermal conductivity", "of": {"temperature_K": 300}, "method": {"name": "the phonons' Boltzmann equation with three-phonon, four-phonon and isotope scattering but none by electrons, and wave-like tunnelling between branches, on forces from r²SCAN", "program": "The DFT code, phono3py 4.13 and FourPhonon 1.3, with our own scripts for the force constants", "known_error": "In our test of r²SCAN near 300 K on 44 crystals that are bonded in three dimensions, it lay typically 13% above single crystals' measured values and 50% above polycrystals', and one in ten was off by a factor of 2. None of those was a metal or a magnet, or held hydrogen."}, "notes": ["The conductivity is the ordered model's. Scattering by disorder is left out, so the disordered alloy's may be several times lower, above all where it mixes unlike masses.", "The conductivity is a mean over directions, for the perfect lattice as it is at 0 K, whether or not that survives to this temperature.", "The force constants were fitted to the forces in 78 randomly displaced supercells, without the long-range forces of Born charges, which need a gap.", "In r²SCAN the crystal has no gap, or one of under 0.1 eV. Heat that electrons carry, which is most of a good metal's, is left out, and so is their scattering of phonons. In our test, InAs, InSb and black phosphorus, whose calculated gaps are under 0.1 eV, came within 13% of their measured conductivities. Cu, TiC and θ-TaN came within 15% of the lattice's part in published calculations that have that scattering, but W was 4 times as high. Al was about 2 to 3.5 times as high as published even without it. TiN, HfN, TaC and NbC, which were checked for their high values, were 4 to 9 times as high as published lattice parts.", "The strongest bonds set the cubic forces' share, which says little of a loosely held atom.", "The carriers' medians are weighted by the heat that each mode carries, and that of the free path needn't be the product of the other two. These medians follow whichever modes still carry the heat, so more scattering can raise them.", "Branches are counted from the lowest at each wavevector.", "The phonons' mesh has 1,331 wavevectors, and a listed mode's share of the heat is that of all its equivalent wavevectors together. The modes nearest Γ also stand for the longer waves that the mesh misses, so their shares, and those of the lowest frequencies, depend on the mesh.", "The grains' walls are taken to scatter every phonon.", "The heat capacity and the diffusivity too are the vibrations' alone.", "The supercells' electrons are smeared by 0.2 eV, which weakens any anomaly that comes from the Fermi surface.", "Wavevectors q are in the reciprocal axes of the conventional cell."], "structure": {"cell": {"a": 5.172}, "sites": [["Si", "3c", 0, 0.5, 0.5], ["Si", "4e", 0.2249, 0.2249, 0.2249], ["C", "1a", 0, 0, 0]], "relaxed_in": "r²SCAN", "starting_structure": "an ordered model of a disordered alloy, made by putting other elements into a structure from the Materials Project or the Crystallography Open Database and relaxing it with the learned potential PET-OMat"}, "values": {"conductivity_W_per_m_K": 87, "isotopically_pure_conductivity_W_per_m_K": 92, "conductivity_in_100_nm_grains_W_per_m_K": 30, "lattice_thermal_diffusivity_mm2_per_s": 48, "isochoric_heat_capacity_MJ_per_m3_K": 1.81, "heat_carriers": {"median_free_path_nm": 250, "median_speed_km_per_s": 4.7, "median_lifetime_ps": 45, "percent_of_heat_capacity_that_carries_half_the_heat": 2.0}, "frequency_below_which_heat_is_carried_cm-1": {"50%": 114, "90%": 211}, "percent_of_heat_by_frequency_cm-1": {"0 to 50": 11, "50 to 75": 17, "75 to 100": 15, "100 to 125": 13, "125 to 150": 12, "150 to 175": 10, "175 to 200": 8, "200 to 225": 7, "225 to 250": 2, "over 250": 4}, "percent_of_heat_by_branch": {"1": 29, "2": 24, "3": 22, "4": 2, "5": 4, "6": 5, "7 to 24": 13}, "modes_that_carry_the_most_heat": [{"branch": 1, "at": "q = (1/11, 1/11, 0)", "equivalent_wavevectors": 12, "frequency_cm-1": 40, "speed_km_per_s": 4.7, "lifetime_ps": 560, "percent_of_heat": 6.1}, {"branch": 3, "at": "q = (1/11, 0, 0)", "equivalent_wavevectors": 6, "frequency_cm-1": 52, "speed_km_per_s": 8.8, "lifetime_ps": 270, "percent_of_heat": 6.0}, {"branch": 3, "at": "q = (1/11, 1/11, 0)", "equivalent_wavevectors": 12, "frequency_cm-1": 78, "speed_km_per_s": 9.0, "lifetime_ps": 95, "percent_of_heat": 3.7}, {"branch": 2, "at": "q = (1/11, 0, 0)", "equivalent_wavevectors": 6, "frequency_cm-1": 35, "speed_km_per_s": 5.9, "lifetime_ps": 270, "percent_of_heat": 2.7}, {"branch": 1, "at": "q = (1/11, 0, 0)", "equivalent_wavevectors": 6, "frequency_cm-1": 35, "speed_km_per_s": 5.9, "lifetime_ps": 270, "percent_of_heat": 2.7}, {"branch": 2, "at": "q = (1/11, 1/11, 0)", "equivalent_wavevectors": 12, "frequency_cm-1": 50, "speed_km_per_s": 6.0, "lifetime_ps": 140, "percent_of_heat": 2.6}, {"branch": 1, "at": "q = (2/11, 1/11, 0)", "equivalent_wavevectors": 24, "frequency_cm-1": 67, "speed_km_per_s": 5.3, "lifetime_ps": 120, "percent_of_heat": 2.5}, {"branch": 3, "at": "q = (2/11, 1/11, 0)", "equivalent_wavevectors": 24, "frequency_cm-1": 118, "speed_km_per_s": 8.3, "lifetime_ps": 46, "percent_of_heat": 2.3}], "heat_capacity_weighted_anharmonic_linewidth_percent_of_frequency": 0.35, "cubic_forces_at_classical_thermal_displacements_percent_of_harmonic": 14, "four_phonon_percent_of_heat_carrying_phonons_scattering": 5, "tunnelling_percent_of_conductivity": 0}, "ground_state": {"method": "r²SCAN", "program": "dft", "energy_above_hull_meV_per_atom": 261, "magnetic_order": "none"}, "notes_on_the_results": {"notes": ["The conductivity would be 5% higher without four-phonon scattering, and 1% lower in the relaxation-time approximation.", "Our own correction for the longest sound waves, which phono3py's mesh samples poorly, gives 10% of the conductivity.", "A separate calculation of its harmonic spectrum, by frozen waves, found no imaginary mode at its own wavevectors."]}, "run_times": {"this_property": ["Drawing of randomly displaced supercells: 1 s on 4 vCPUs (AMD EPYC).", "r²SCAN single point, 82 runs: from 5 s (24 atoms, 48 k-points) to 19 s (40 atoms, 60 k-points) on 16 vCPUs (AMD EPYC), summing to 13 min.", "phono3py and FourPhonon, phonon Boltzmann transport with three-phonon scattering and randomly sampled four-phonon processes, after a fit of force constants to given forces (8 atoms, 1,331 three-phonon q-points): 61 s on 16 vCPUs (AMD EPYC).", "Together these used 3.8 vCPU-hours."]}}